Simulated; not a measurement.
{"formula": "MgTi2O5", "space_group": "Cmcm", "property": "the thermal expansion, the Grüneisen parameter, and the volume and bulk modulus when warm", "method": {"name": "quasi-harmonic phonons, starting from the crystal as relaxed in r²SCAN", "program": "The DFT code; the learned potential PET-OMAD; the learned potential PET-MAD; the learned potential PET-OMat", "settings": {"functional": "r2SCAN", "axes": false}, "run_in": "r²SCAN", "by_quantity": ["bulk modulus: r²SCAN, Reuss's bound at 300 K", "Grüneisen parameter: r²SCAN, quasi-harmonic to first order, at 300 K", "heat capacity: r²SCAN, quasi-harmonic to first order, at constant pressure, with the electrons' part, if any, at 300 K", "linear thermal expansion: r²SCAN, quasi-harmonic to first order, at 300 K; a mean over directions", "mean linear thermal expansion: r²SCAN, quasi-harmonic to first order; a mean over directions"], "in_general": "Phonons at a few wavevectors are calculated with the crystal pulled and pushed, after relaxing it in the chosen functional. Grüneisen's relation gives the expansion, at the volume of 0 K. Further anharmonicity and magnetic disorder are left out. For 50 simple crystals at 300 K, PBEsol and r²SCAN were typically 5–10% off measurement, and one time in ten a quarter off (Adachi, 2009; Corruccini and Gniewek, 1961; others). The DFT code gives the forces and stresses. Our own scripts take the compliance and the phonons by finite differences, and sum over the modes. Learned potentials, on structures that they relaxed, usually guide the choice of wavevectors and swelling.", "caveats": ["Learned potentials only chose its wavevectors and screened its stability.", "This first-order formula was chosen here over the full quasi-harmonic one because it matched measured expansions better, and this crystal may have been among those compared.", "Real samples have Mg and Ti partly exchanged. This is the fully ordered structure."]}, "caution": "Some of these results are doubtful; see the notes after them.", "structure": {"cell": {"a": 3.728, "b": 9.724, "c": 10.015}, "sites": [["Mg", "4c", 0, 0.196, 0.25], ["Ti", "8f", 0, 0.1328, 0.5672], ["O", "4c", 0, 0.7833, 0.25], ["O", "8f", 0, 0.0465, 0.113], ["O", "8f", 0, 0.3137, 0.0623]], "relaxed_in": "r²SCAN", "starting_structure": "a calculated one from the Materials Project"}, "values": {"mean_linear_thermal_expansion_at_300_K_by_r²SCAN_in_10⁻⁶/K": 7.2, "mean_linear_thermal_expansion_from_300_to_1000_K_by_r²SCAN_in_10⁻⁶/K": 8.8, "mean_Grüneisen_parameter_at_300_K_by_r²SCAN": 1.38, "thermal_pressure_coefficient_at_300_K_by_r²SCAN_in_MPa/K": 3.68, "Reuss_bulk_modulus_at_300_K_by_r²SCAN_in_GPa": "169.0 (and 175.7 at 0 K without vibrations)", "heat_capacity_at_constant_pressure_at_300_K_by_r²SCAN_in_J/(K·mol_of_atoms)": 18.5, "volume_at_300_K_with_vibrations_by_r²SCAN_in_Å³_per_atom": "11.48 (and 11.35 without them)", "mean_linear_thermal_expansion_at_300_K_in_the_full_quasi-harmonic_approximation_by_r²SCAN_in_10⁻⁶/K": 7.4, "share_of_the_positive_part_of_the_expansion_at_300_K_that_modes_with_a_negative_Grüneisen_parameter_cancel_by_r²SCAN_in_%": 5}, "notes_on_the_results": {"notes": ["Thermal expansion, quasi-harmonic to first order, in the DFT code with r²SCAN. The phonons are frozen waves at 2 special wavevectors, in supercells of up to 32 atoms, with the crystal pulled and pushed by up to 0.8%. The wavevectors were chosen by the learned potentials PET-OMAD and PET-MAD, which give 7.3 and 7.8 × 10⁻⁶/K for the mean coefficient, on structures that the potentials relaxed and DFT didn't. To judge by them, this set may miss the mean coefficient by 0.4 × 10⁻⁶/K.", "At 300 K the mean linear coefficient is 7.2 × 10⁻⁶/K. The mean coefficient is 2.1 at 100 K, 5.4 at 200 K, 8.1 at 400 K, 8.6 at 500 K, 9.1 at 700 K, 9.4 at 1000 K and 9.5 at 1300 K, and averages 8.8 from 300 to 1000 K. The modes and the stiffness are kept as at 0 K, so a real crystal's coefficient usually rises further when hot.", "At 300 K the coefficient is the mean Grüneisen parameter, 1.38, times the heat capacity, 2.67 J/(K cm³), over three times the bulk modulus, 170.9 GPa by Reuss's bound, all at the volume that zero-point motion gives at 0 K. The first two multiply to the thermal pressure coefficient, by which the pressure rises at fixed volume: 3.68 MPa/K. The full quasi-harmonic approximation, which lets the crystal soften as it swells and here, as a simplification, takes each frequency as a straight line in the strain, gives 7.4 × 10⁻⁶/K, and in insulators tends to overshoot.", "The lowest third of the modes, at 195 cm⁻¹ on average and with 44% of their kinetic energy on O, have a Grüneisen parameter of 1.26, and add 2.7 × 10⁻⁶/K to the mean coefficient. For the middle third (370 cm⁻¹, 66% on O) those are 1.59 and 2.9, and for the highest (619 cm⁻¹, 78% on O) 1.28 and 1.5. In our test, a finer set of wavevectors typically moved such a parameter by under 0.1, but by up to 0.4, and a frequency by up to 6%. Modes with a negative Grüneisen parameter cancel 5% of what the rest adds.", "Zero-point motion changes the static crystal's volume by +0.82%, and warming to 300 K by a further +0.33%, which makes 11.48 Å³ per atom. That takes the bulk modulus from the static crystal's 175.7 GPa to 169.0. The heat capacity at 300 K is 18.4 J/(K·mol of atoms) at constant volume, and 18.5 at constant pressure.", "The calculated modes' frequencies follow, in cm⁻¹ at the volume of 0 K, with each one's Grüneisen parameter under an even pressure in brackets. At the zone-boundary point q = (1, 0, 0) ≡ (0, 1, 0), which stands for 50.0% of the zone: 102 (−1.39), 124 (0.99), 133 (−0.27), 150 (4.52), 151 (1.55), 158 (2.05), 162 (0.07), 163 (2.69), 181 (0.65), 187 (0.43), 194 (−1.43), 210 (3.96), 239 (0.93), 246 (2.28), 248 (1.61), 270 (0.57), 272 (1.32), 281 (2.56), 284 (−0.38), 296 (−0.06), 315 (1.12), 330 (1.64), 345 (1.23), 348 (2.23), 355 (1.94), 358 (2.24), 397 (0.96), 400 (1.73), 411 (3.31), 413 (1.28), 423 (1.53), 447 (1.48), 452 (3.11), 460 (1.24), 476 (2.41), 507 (0.78), 521 (0.93), 545 (1.47), 547 (2.03), 591 (1.07), 593 (1.19), 596 (1.82), 615 (0.99), 620 (1.70), 753 (1.10), 807 (1.08), 823 (0.84), 886 (0.88). At q = (1/2, 1/2, 0), which stands for 50.0% of the zone: 131 (−0.67), 140 (2.30), 156 (3.70), 158 (1.64), 161 (0.01), 171 (−0.52), 181 (−0.17), 195 (1.35), 214 (0.58), 224 (2.11), 251 (1.13), 254 (2.80), 264 (1.86), 267 (1.37), 295 (2.37), 320 (2.55), 330 (1.35), 330 (0.96), 346 (1.64), 347 (1.84), 349 (1.72), 357 (2.10), 367 (1.43), 368 (1.22), 377 (1.58), 388 (1.36), 404 (1.18), 409 (1.64), 416 (1.34), 427 (1.87), 445 (1.95), 459 (1.11), 461 (1.46), 468 (0.99), 481 (1.03), 481 (0.92), 488 (1.64), 516 (0.94), 555 (1.24), 562 (1.21), 640 (1.56), 684 (1.45), 724 (1.30), 752 (1.35), 785 (1.18), 792 (1.15), 798 (1.03), 811 (1.04). Here q is in the reciprocal axes of the conventional cell. After ≡ comes the shortest equivalent wavevector.", "In DFT the crystal is stable at the wavevectors that were calculated, near the volume that zero-point motion gives it, and hasn't been tested elsewhere. It is stable throughout the zone in the learned potentials PET-OMAD, PET-MAD and PET-OMat, on structures that the potentials relaxed and DFT didn't. Left out are defects, melting and other changes of phase, and any anharmonicity beyond the modes' shift with strain."], "on_the_method": {"caveats": ["For the middle third (370 cm⁻¹, 66% on O) those are 1.59 and 2.9, and for the highest (619 cm⁻¹, 78% on O) 1.28 and 1.5. In our test, a finer set of wavevectors typically moved such a parameter by under 0.1, but by up to 0.4, and a frequency by up to 6%."]}}, "run_times": {"this_calculation": ["The learned potential PET-OMAD, relaxation, and quasi-harmonic phonons in supercells (16-atom unit cell): 85 s on 4 vCPUs (AMD EPYC).", "The learned potential PET-MAD, relaxation, and quasi-harmonic phonons in supercells (16-atom unit cell): 2.0 min on 4 vCPUs (AMD EPYC).", "The learned potential PET-OMat, relaxation, and quasi-harmonic phonons in supercells (16-atom unit cell): 82 s on 4 vCPUs (AMD EPYC).", "r²SCAN single point, 26 runs (16 atoms, 180 k-points): 16 to 37 s each on 4 vCPUs (Intel Xeon), summing to 11 min.", "r²SCAN single point, 42 runs (32 atoms): from 14 s (48 k-points) to 77 s (40 k-points) on 16 vCPUs, summing to 24 min.", "Together these used 7.5 vCPU-hours."]}}